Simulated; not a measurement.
{"formula": "MgNi2IrB", "space_group": "P4/mmm", "property": "electric field gradients and quadrupole couplings", "method": {"name": "r²SCAN", "program": "our DFT code", "known_error": "These runs use's own PAW data, which differ from the ground state's."}, "notes": ["The gradients are for atoms at rest. Vzz is the tensor's principal value of largest size. A coupling is the size of eQVzz/h, for the isotope's tabulated quadrupole moment Q (Stone, IAEA, INDC(NDS)-0833, 2021).", "Spin–orbit coupling is left out, which can move the gradients at and beside Ir. In our tests it moved some heavy elements' by next to nothing, and Bi's in Bi₂Se₃ by over half."], "caution": "Some of these results are doubtful; see the notes after them.", "structure": {"cell": {"a": 3.866, "c": 4.025}, "sites": [["Mg", "1a", 0, 0, 0], ["Ni", "2e", 0, 0.5, 0.5], ["Ir", "1c", 0.5, 0.5, 0], ["B", "1d", 0.5, 0.5, 0.5]], "relaxed_in": "r²SCAN", "starting_structure": "a calculated one from the Alexandria database"}, "values": {"sites": {"Mg": {"Vzz_1e21_V_per_m2": 1.29, "asymmetry": 0.0, "isotope": "25Mg", "quadrupole_coupling_size_MHz": 6.19, "highest_NQR_line_MHz": 1.86}, "Ni": {"Vzz_1e21_V_per_m2": 3.52, "asymmetry": 0.46, "isotope": "61Ni", "quadrupole_coupling_size_MHz": 13.8, "highest_NQR_line_MHz": 7.12}, "Ir": {"Vzz_1e21_V_per_m2": -26.9, "asymmetry": 0.0, "Vzz_axis": "along c (towards a neighbouring B)", "isotope": "191Ir", "quadrupole_coupling_size_MHz": 532, "highest_NQR_line_MHz": 266}, "B": {"Vzz_1e21_V_per_m2": -0.42, "asymmetry": 0.0, "isotope": "11B", "quadrupole_coupling_size_MHz": 0.412, "highest_NQR_line_MHz": 0.206}}}, "ground_state": {"method": "r²SCAN", "program": "our DFT code", "energy_above_hull_meV_per_atom": 56, "magnetic_order": "none"}, "notes_on_the_results": {"notes": ["By Löwdin's projections in our DFT code, Ir's d orbitals hold 8.23 electrons, and dxy + dx²−y² − (dxz + dyz)/2 − dz² is +0.49, with z along the axis of Vzz. These counts move charge from anions to cations, so they compare only between sites with like neighbours, and to about 0.03 electron. A positive imbalance makes Vzz more positive, but uneven p orbitals, which aren't counted, often outweigh it.", "The gradient at Ir is less sure than the known error says.", "The gradient at Ni is less sure than the known error says. In our repeats of gradients over 0.3 × 10²¹ V/m² that passed our other checks, our DFT code's and VASP's sizes differed by over a quarter at 17 of 48 sites of Ni, against 4% of the sites of most other elements.", "At Mg, Ni and B, a coarser mesh of k-points may change the gradient by up to a quarter, or by 0.04 × 10²¹ V/m² where it is small."]}, "run_times": {"this_property": ["Our DFT code, r²SCAN single point with electric field gradients (5 atoms, 6,300 k-points): 63 s on 4 vCPUs (Intel Xeon).", "Our DFT code, r²SCAN single point with electric field gradients on a coarser k-mesh as a check (5 atoms, 3,136 k-points): 12 s on 4 vCPUs (Intel Xeon).", "Our DFT code, r²SCAN single point (5 atoms, 1,452 k-points): 13 s on 4 vCPUs (AMD EPYC).", "Together these used 5.9 vCPU-minutes."]}}